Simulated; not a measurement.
{"formula": "SrCrF4", "space_group": "I4/mcm", "property": "surface energy and band edges", "of": {"face": "(0 0 1)", "termination": "half a plane of Cr, with 2 F at 1.37 Å beneath it as cut"}, "method": {"name": "r²SCAN+U (U = 1 eV on Cr) on a slab, with HSE06 for the band edges that are marked so", "program": "dft", "known_error": "Magnets with a gap are untested, and on ten faces of other crystals ionisation energies were on average 0.8 eV too low in r²SCAN and 0.4 eV off in HSE06, and up to 1.7 and 1.1 too low. No slab in those tests had a U."}, "notes": ["The slab was started in the crystal's magnetic order, and no other was tried at the face.", "The moments are sizes, for each element's outermost atoms, however deep those lie. Each is within a sphere whose radius is about 0.4 of its atom's shortest bond, so a change in that bond at the face changes the value by that alone.", "The cut leaves half of one plane on each side, and a face that ends in a whole plane can have very different values.", "The cut breaks 12.4 Cr–F (1.97 Å) bonds per nm², for the two new faces together.", "The slab is bare and stoichiometric. A learned potential (PET-OMat) chose its cut and starting positions, from which r²SCAN+U relaxed it, with its middle held. A reconstruction may have been missed.", "The remaining notes are on the crystal's structure and ground state.", "In our tests on five chlorides and bromides, the gap in r²SCAN with a U was up to 1.5 eV too narrow. We have tested no fluoride, whose gap may be several eV too narrow.", "r²SCAN+U can choose the wrong magnetic order, or give one to a crystal that really has none.", "With a U, an order of the d orbitals can distort a crystal far more than it really does."], "caution": "Some of these results are doubtful; see the notes after them.", "structure": {"cell": {"a": 5.688, "c": 10.878}, "sites": [["Sr", "4a", 0, 0, 0.25], ["Cr", "4d", 0, 0.5, 0.5], ["F", "16l", 0.176, 0.676, 0.126]], "relaxed_in": "r²SCAN+U (U = 1 eV on Cr)", "starting_structure": "a calculated one from the Materials Project", "slab": {"atoms": 36, "thickness_A": 16.3, "surface_cell": {"a": 5.69, "b": 5.69, "gamma": 90.0}}}, "values": {"surface_energy_J_per_m2": 0.61, "ionisation_energy_eV": 5.39, "electron_affinity_eV": 2.18, "ionisation_energy_hse06_eV": 6.17, "electron_affinity_hse06_eV": 1.82, "gap_at_face_eV": 3.21, "tensile_surface_stress_averaged_over_directions_N_per_m": -1.5, "outer_atoms_move_out_from_slab_middle_A": {"Cr": -0.92}, "moment_within_spheres_of_topmost_atoms_μB": {"Cr": 2.95}, "their_moment_within_spheres_in_the_crystal_μB": {"Cr": 3.07}}, "ground_state": {"method": "r²SCAN+U", "program": "dft", "energy_above_hull_meV_per_atom": 0, "magnetic_order": "ferromagnetic", "kind_of_order_is_decided_in_this_method": false}, "notes_on_the_results": {"notes": ["Relaxing forms new Cr–F bonds of 1.93 Å in place of severed ones.", "In HSE06 the crystal and the slab may have their open shells in different states, so its band edges are less sure.", "In the slab's middle, the orbitals that have a U started from the crystal's own filling. Near its faces they went on from a thinner slab's, which had started from that too. The free atoms were slightly shaken. Some or all of the outer Cr ions ended in another filling than the crystal's. The outer ions' other fillings weren't searched, and one may lie lower.", "The remaining notes are on the crystal's structure and ground state.", "The crystal's relaxation moved far from the starting structure.", "Learned potentials relaxed some other structures of this formula and put them higher, and DFT didn't calculate them, so one may still be lower.", "The lowest calculated mixture of competing phases rests on the fitted energy of Cr, with which that metal's compounds are usually off by 0.1 eV for each of its atoms, and seldom by over 0.3. Alloys and other metal-rich compounds of Cr are left out in r²SCAN+U, and one of them might lower the mixture.", "The magnetic order is undecided, since the lowest states are too close to rank with confidence.", "The gap depends on the order: in r²SCAN+U and on the same k-points, another state, with opposed spins and no net moment, has a gap that is 0.18 eV wider."]}, "run_times": {"this_property": ["The learned potential PET-OMat, first guess at the structure, which DFT may not use (12 atoms): 13 s on 4 vCPUs (AMD EPYC).", "The learned potential PET-OMat, screening and relaxations of candidate slabs, 3 runs (at most 96 atoms): from 40 s (1 face) to 6.2 min (12 faces) on 16 vCPUs, summing to 8.9 min.", "r²SCAN+U relaxation in a fixed cell, 9 runs (spin-polarised): from 12 s (12 atoms, 72 k-points, 4 steps) to 2.0 min (72 atoms, 6 k-points, cell with vacuum, 6 steps) on 16 vCPUs (AMD EPYC), summing to 7.5 min.", "r²SCAN+U single point, 3 runs (12 atoms, spin-polarised): from 22 s (80 k-points) to 42 s (72 k-points) on 4 vCPUs (AMD EPYC), summing to 88 s.", "r²SCAN+U single point, 10 runs (spin-polarised, cell with vacuum): from 12 s (24 atoms, 9 k-points) to 72 s (72 atoms, 8 k-points) on 16 vCPUs (AMD EPYC), summing to 6.5 min.", "r²SCAN+U single point with band energies, 3 runs (spin-polarised, cell with vacuum): from 1.9 min (48 atoms, 12 k-points, bands at 29 k-points) to 4.0 min (72 atoms, 8 k-points, bands at 22 k-points) on 16 vCPUs (AMD EPYC), summing to 8.2 min.", "r²SCAN+U single point with band energies, 2 runs (12 atoms, bands at 1 k-point, spin-polarised): 12 s (32 k-points) and 15 s (75 k-points) on 4 vCPUs (AMD EPYC).", "HSE06 single point (12 atoms, 32 k-points, spin-polarised): 11 s on 16 vCPUs (AMD EPYC).", "HSE06 single point, 3 runs (spin-polarised, cell with vacuum): from 10 min (24 atoms, 9 k-points) to 44 min (48 atoms, 6 k-points) on 16 vCPUs (AMD EPYC), summing to 68 min.", "Together these used 27 vCPU-hours.", "These runs were for 3 cuts of its faces together."]}}